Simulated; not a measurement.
{"formula": "Rb", "space_group": "Im-3m", "property": "the elastic constants, and the bulk, shear and Young's moduli", "method": {"name": "small strains, starting from the crystal as relaxed in LAK", "program": "VASP 6.6.1", "run_in": "LAK", "as_run": ["VASP strained the relaxed crystal, in LAK."], "in_general": "The cell is strained slightly along each independent direction, its atoms are relaxed, and the elastic constants are read from the stresses, in the ground state's own method and magnetic order. The moduli are Hill's means for a dense polycrystal at 0 K. They say how a perfect crystal gives at first, and nothing of when it yields or breaks. Our DFT code, VASP or ABINIT gives the forces and stresses, and our own scripts fit the constants to them. Outside our DFT code they also relax the atoms, and they correct VASP's stress for its cutoff."}, "notes": ["VASP strained the relaxed crystal, in LAK."], "caution": "Some of these results are doubtful; see the notes after them.", "structure": {"cell": {"a": 5.65}, "sites": [["Rb", "2a", 0, 0, 0]], "relaxed_in": "LAK", "starting_structure": "a measured one from the Crystallography Open Database"}, "values": {"bulk_modulus_in_GPa": 3.0, "shear_modulus_in_GPa": 1.0, "Young's_modulus_in_GPa": 2.7}, "notes_on_the_results": {"notes": ["Elastic constants in GPa (atoms relaxed under strains of about 2%): C₁₁ = 3.5, C₁₂ = 2.7, C₄₄ = 1.8.", "A polycrystal, by Hill's mean: bulk modulus 3.0 GPa, shear modulus 1.0 GPa, Young's modulus 2.7 GPa, Poisson's ratio 0.35. The crystal is so anisotropic that the mean is only a rough guide, since Reuss's and Voigt's bounds put the shear modulus between 0.7 and 1.2 GPa."]}, "run_times": {"this_calculation": ["The learned potential PET-OMat, finite-difference Hessian to precondition DFT's relaxation, 2 runs (1 atom): 1 s each on 4 vCPUs (Intel Xeon).", "VASP, LAK relaxation in a fixed cell for the elastic constants, 2 runs (1 atom, 17×17×17 k-mesh, 1 step): 7.7 to 8.5 min each on 4 vCPUs (AMD EPYC).", "Together these used 65 vCPU-minutes."]}}